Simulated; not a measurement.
{"formula": "Fe2VSe4", "space_group": "C2/m", "property": "electric field gradients and quadrupole couplings", "method": {"name": "r²SCAN", "program": "dft", "known_error": "In our tests on 74 crystals, none a known magnet or with a U, 83 quadrupole couplings lay typically 10% from the measured ones, but small ones can be far off, and in four salts with nearly degenerate d orbitals Fe's Mössbauer splittings were mostly 1.6 to 3 times too large."}, "notes": ["The gradients are for atoms at rest. Vzz is the tensor's principal value of largest size. A coupling is the size of eQVzz/h, for the isotope's tabulated quadrupole moment Q (Stone, IAEA, INDC(NDS)-0833, 2021). A site's number counts its element's sites in the structure's order.", "The gradients are those of the magnetic state, whose order, uneven filling of the orbitals or slight distortion can give a site a gradient or an asymmetry that the structure's symmetry forbids. Where it makes a site's atoms differ, the largest is given. An NQR line leaves out the hyperfine field of that order, which would split it.", "The remaining notes are on the crystal's structure and ground state.", "Without a U, r²SCAN can turn an insulating sulfide or selenide with moments into a metal, as r²SCAN did GaV₄S₈ in our tests, though most such metals had no gap in HSE06 either.", "r²SCAN can give a metal moments that are too large, or that the real one lacks, and can choose the wrong order."], "caution": "Some of these results are doubtful; see the notes after them.", "structure": {"cell": {"a": 14.713, "b": 3.462, "c": 7.011, "beta": 126.35}, "sites": [["Fe", "4i", 0.2362, 0, 0.3243], ["V", "2a", 0, 0, 0], ["Se", "4i", 0.117, 0, 0.462], ["Se", "4i", 0.3721, 0, 0.0062]], "relaxed_in": "r²SCAN", "starting_structure": "a calculated one from the Materials Project"}, "values": {"sites": {"Fe": {"Vzz_1e21_V_per_m2": -5.23, "asymmetry": 0.71}, "V": {"Vzz_1e21_V_per_m2": 1.9, "asymmetry": 0.79, "Vzz_axis": "at 82° to its shortest bond (to Se)", "isotope": "51V", "quadrupole_coupling_size_MHz": 2.38, "highest_NQR_line_MHz": 0.476}, "Se1": {"Vzz_1e21_V_per_m2": -6.02, "asymmetry": 0.4}, "Se2": {"Vzz_1e21_V_per_m2": -8.9, "asymmetry": 0.3}}}, "ground_state": {"method": "r²SCAN", "program": "dft", "energy_above_hull_meV_per_atom": 79, "magnetic_order": "antiferromagnetic"}, "notes_on_the_results": {"notes": ["By Löwdin's projections, V's d orbitals hold 3.79 electrons, and dxy + dx²−y² − (dxz + dyz)/2 − dz² is +0.09, with z along the axis of Vzz. These counts move charge from anions to cations, so they compare only between sites with like neighbours, and to about 0.03 electron. A positive imbalance makes Vzz more positive, but uneven p orbitals, which aren't counted, often outweigh it.", "At Fe, Se1 and Se2, a coarser mesh of k-points may change the gradient by up to a quarter, or by 0.04 × 10²¹ V/m² where it is small.", "The remaining notes are on the crystal's structure and ground state.", "Another structure of this formula, one from the Materials Project in space group Cm, lies 12 meV per atom below the crystal.", "In its magnetic order, a distortion strains the crystal by up to 0.8% and shifts atoms by up to 0.07 Å, which is averaged out in the structure that is given."]}, "run_times": {"this_property": ["r²SCAN single point with electric field gradients, 2 runs (14 atoms, spin-polarised): 76 s (336 k-points) and 1.8 min (720 k-points) on 16 vCPUs (AMD EPYC).", "r²SCAN single point (14 atoms, 336 k-points, spin-polarised): 96 s on 16 vCPUs (Intel Xeon).", "Together these used 75 vCPU-minutes."]}}